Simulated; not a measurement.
{"formula": "La3CuGeSe7", "space_group": "P6_3", "property": "relaxed structure and ground state", "method": {"name": "r²SCAN", "program": "ABINIT 10.8.3", "in_general": "The crystal is relaxed with density functional theory in ABINIT, a plane-wave PAW code, using r²SCAN, a meta-GGA functional, with spin. DFT starts from a learned potential's guess (PET-MAD or PET-OMat) where that lies near the starting structure, and from the starting structure too where the guess goes far. A few collinear magnetic orders are tried wherever a moment survives, and the relaxation keeps the starting symmetry unless such an order lowers it. All this is at 0 K, for perfectly ordered crystals, without zero-point energy, spin–orbit coupling, a Hubbard U or long-range dispersion forces. ABINIT's PAW files are the JTH set, which was made with PBE."}, "structure": {"cell": {"a": 10.787, "c": 6.194}, "sites": [["La", "6c", 0.1289, 0.3556, 0], ["Cu", "2a", 0, 0, 0.0277], ["Ge", "2b", "1/3", "2/3", 0.4145], ["Se", "2b", "1/3", "2/3", 0.7908], ["Se", "6c", 0.0912, 0.2513, 0.5174], ["Se", "6c", 0.1025, 0.5818, 0.2626]], "relaxed_in": "r²SCAN", "starting_structure": "a measured one from the Crystallography Open Database", "before_relaxation": {"space_group": "P6_3", "cell": {"a": 10.725, "c": 6.133}, "sites": [["La", "6c", 0.1296, 0.3563, 0], ["Cu", "2a", 0, 0, 0.0308], ["Ge", "2b", "1/3", "2/3", 0.4151], ["Se", "2b", "1/3", "2/3", 0.794], ["Se", "6c", 0.0925, 0.2543, 0.5158], ["Se", "6c", 0.1014, 0.5807, 0.2646]]}}, "values": {"volume_Å3_per_atom": 26.01, "density_g_per_cm3": 5.88, "formation_energy_eV_per_atom": -1.63, "band_gap_eV": 1.54, "least_direct_gap_eV": 1.58, "magnetic_order": "none"}, "measured": ["Measured at an unlisted temperature: a = 10.725 Å and c = 6.133 Å (Journal of Alloys and Compounds 335, 5, 2002; COD 1531982). The relaxed volume is 2.2% larger. In the measured cell, the relaxed fractional coordinates put every atom within 0.04 Å of its measured place."], "notes_on_the_results": {"notes": ["Relaxed La₃CuGeSe₇: space group P6_3, 24 atoms in the primitive cell, 26.01 Å³ per atom, 5.88 g/cm³", "Neighbours: La has 8 Se at 3.00 to 3.35 Å and 1 Cu at 3.37 Å. Cu has 3 Se at 2.38 Å, 2 Cu at 3.10 Å and 3 La at 3.37 Å [CuSe₃ trigonal plane]. Ge has 4 Se (1 at 2.33 and 3 at 2.38 Å) [GeSe₄ tetrahedron, angles 105 to 113°]. Se1 has 1 Ge at 2.33 Å and 3 La at 3.23 Å. Se2 has 1 Cu at 2.38 Å and 4 La (2 at 3.00, 1 at 3.15 and 1 at 3.35 Å). Se3 has 1 Ge at 2.38 Å and 3 La (1 at 3.06, 1 at 3.16 and 1 at 3.25 Å). The shortest La–Ge distance is 3.91 Å.", "Formation energy: −1.630 eV per atom, from double hcp La (space group P6_3/mmc), fcc Cu (space group Fm-3m), Ge (space group Fd-3m) and trigonal Se (space group P3_121).", "Magnetism: no moments survive from a start with parallel spins.", "Band gap (r²SCAN): 1.54 eV, indirect, from a point near k = (0, 0, 0.14) to a point near k = (0, 0, 0.35). At their nearest, the two edges' k-points lie 0.21 Å⁻¹ apart. The least direct gap is 1.58 eV, at a point near k = (0, 0, 0.33). Here k is in the reciprocal axes of the conventional cell."]}, "run_times": {"this_calculation": ["The learned potential PET-MAD, first guess at the structure, which DFT may not use (24 atoms): 16 s on 4 vCPUs (Intel Xeon).", "ABINIT, r²SCAN single point, 2 runs (24 atoms): 11 min (12 k-points, spin-polarised, light settings) and 12 min (45 k-points) on 16 vCPUs (Intel Xeon).", "The learned potential PET-OMat, finite-difference Hessian to precondition DFT's relaxation (24 atoms): 12 s on 4 vCPUs (AMD EPYC).", "ABINIT, r²SCAN relaxation (24 atoms, 12 k-points, 5 steps): 28 min on 16 vCPUs (Intel Xeon).", "ABINIT, r²SCAN single point with band energies (24 atoms, 36 k-points, bands at 56 k-points): 48 min on 16 vCPUs (Intel Xeon).", "Together these used 26 vCPU-hours."]}}